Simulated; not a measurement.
{"material": "amorphous Zn₆₆Zr₂₆Sn₈ oxide", "family": "amorphous oxide semiconductors", "design": {"base": "Zn", "second": "Sn", "second_percent": 8, "third": "Zr", "third_percent": 26, "fourth": null, "fourth_percent": 0}, "nominal_atomic_percent": {"O": 57.26, "Sn": 3.42, "Zn": 28.21, "Zr": 11.11}, "method": "One cell of this glass, which learned potentials quenched from the melt and DFT then relaxed. One cell's values scatter about the glass's. Springs kept the hot anions from pairing. So fast a quench leaves more disorder than a real glass has, and the composition may really crystallise or unmix. VASP then calculated the cells in r²SCAN+rVV10 at one k-point, without spin. A cell counts as relaxed if no force is over 0.15 eV/Å. A learned potential proposes how the ions follow a strain or a field, and directions in which it slides are pinned. That can leave one cell's modulus a fifth too high. The moduli are Voigt's averages, an upper bound. Neighbours are counted within 1.32 times the cation's usual distance to its three nearest anions, and their means are over the cations. The mean bond length averages each kind of bond's median. The formation energy is from the elements' crystals and molecules, whose runs had their own cutoff and k-meshes, with no correction. The electrons' responses are plain r²SCAN's. ε∞ is from our DFT code, by perturbation theory on a 3×3×3 mesh, with the cells as VASP had relaxed them. The ions' part of κ is VASP's, with Born charges from a finite field at one k-point. The spectrum is VASP's, of independent electrons on a 3×3×3 mesh, with the empty bands raised by HSE06's shift. Tauc's line is fitted where α is 30,000 to 200,000 per cm, and no gap is given where it ends well below the cells' lowest transitions. The index is at 633 nm, from our DFT code's ε∞, with that spectrum's dispersion.", "check_against_measurements": {"summary": "Against measurements on dense films and bulk glasses of oxides and oxynitrides, this method's mean error, and its root-mean-square error in a change, were: density 1% low and 5% (45 cases); Young's modulus 18% low and 21% (29 cases); index 1% high and 3% (34 cases); dielectric constant κ 3% low and 37% (76 cases); Tauc gap 13% low and 23% (31 cases, and 1 with no value). Over amorphous materials of all sorts, they were 1% high and 2% for 50 bond lengths, and 1% high and 13% for 53 coordination numbers. No formation energy or thermal conductivity was compared. Those cases had ε∞ from VASP's finite field at one k-point, so the index and κ with our DFT code's ε∞ haven't been compared with measurements.", "properties": {"density": {"bar": "met", "least_change_taken_as_resolved": "12%"}, "Young's modulus": {"bar": "missed, with an error in a change of 21% (23% among films), against a bar of 11% and 64% for predicting no change", "least_change_taken_as_resolved": "26%"}, "refractive index": {"bar": "missed, with an error in a change of 4.1% among films, against a bar of 3.5% and 19% for predicting no change", "least_change_taken_as_resolved": "7%"}, "dielectric constant κ": {"bar": "missed, with an error in a change of 37% (45% among films), against a bar of 15% and 90% for predicting no change", "least_change_taken_as_resolved": "57%"}, "mean bond length": {"bar": "missed, with an error in a change of 2.7% among films, against a bar of 2% and 22% for predicting no change", "least_change_taken_as_resolved": "4%"}, "mean coordination number": {"bar": "missed, with an error in a change of 13% (15% among films), against a bar of 10% and 69% for predicting no change", "least_change_taken_as_resolved": "17%"}}}, "atoms_in_the_cell": {"O": 58, "Sn": 4, "Zn": 28, "Zr": 11}, "density_g_per_cm3": 5.765, "youngs_modulus_gpa": 119.994, "mean_coordination": 4.953, "mean_bond_length_angstrom": 2.047, "formation_energy_ev_per_atom": -2.245, "static_dielectric_constant": 17.651, "refractive_index": 2.123, "bulk_modulus_gpa": 125.613, "shear_modulus_gpa": 44.748, "electronic_dielectric_constant": 4.342, "hse06_gap_between_levels_at_gamma_ev": 3.472, "failures": [], "structure_from_the_learned_potential": {"cubic_cell_side_angstrom": 10.708, "positions_angstrom": {"O": [[5.184, 3.194, 3.615], [6.157, 4.266, 9.232], [1.02, 5.873, 6.343], [10.588, 3.817, 3.964], [1.576, 1.452, 3.66], [4.15, 2.228, 8.137], [6.606, 5.697, 6.718], [5.357, 7.564, 8.433], [0.749, 6.43, 3.764], [10.599, 8.829, 9.684], [2.733, 4.335, 3.276], [8.419, 8.461, 7.435], [8.754, 3.589, 9.878], [7.154, 0.14, 6.558], [3.472, 6.031, 1.167], [6.7, 0.642, 3.296], [3.459, 7.327, 5.976], [10.433, 6.286, 8.968], [8.947, 9.472, 4.712], [8.757, 2.692, 1.983], [1.93, 10.251, 1.278], [3.911, 3.931, 5.85], [9.148, 8.702, 1.0], [4.308, 0.944, 5.153], [4.6, 10.16, 7.649], [3.63, 2.018, 2.159], [8.972, 5.919, 1.694], [9.611, 1.403, 4.739], [7.089, 7.981, 2.535], [2.917, 7.771, 3.345], [5.172, 8.4, 0.613], [4.125, 9.945, 2.62], [7.872, 6.774, 10.075], [9.99, 0.071, 2.263], [1.642, 2.886, 5.935], [6.273, 4.998, 1.455], [9.273, 3.944, 6.921], [3.034, 8.603, 9.91], [7.537, 4.262, 4.123], [0.667, 2.064, 0.907], [5.871, 8.627, 5.125], [0.956, 3.315, 8.715], [1.155, 7.695, 1.143], [9.207, 0.646, 10.014], [3.207, 5.276, 8.499], [4.329, 0.559, 10.487], [5.369, 5.808, 3.81], [0.796, 5.143, 0.512], [6.561, 2.885, 6.411], [1.21, 9.563, 4.685], [10.013, 0.334, 7.375], [6.8, 1.462, 8.733], [3.589, 3.365, 0.066], [1.466, 0.503, 9.608], [6.977, 9.54, 9.721], [1.283, 8.363, 7.24], [8.505, 6.619, 4.532], [6.261, 2.165, 0.886]], "Sn": [[2.556, 1.397, 0.509], [7.242, 5.999, 2.95], [5.756, 4.363, 5.276], [7.185, 8.243, 0.559]], "Zn": [[2.563, 5.098, 10.306], [5.336, 10.213, 4.149], [7.762, 8.206, 5.498], [5.196, 0.755, 1.84], [10.213, 7.914, 7.915], [10.629, 3.564, 10.473], [8.18, 2.0, 0.266], [9.89, 5.447, 3.31], [5.119, 5.582, 8.225], [8.431, 5.165, 5.764], [7.553, 4.884, 10.694], [7.061, 2.616, 2.934], [10.389, 2.811, 5.773], [2.746, 3.489, 7.507], [2.258, 10.391, 3.28], [8.967, 9.172, 2.884], [1.661, 9.419, 8.828], [10.482, 10.474, 5.527], [2.363, 6.707, 7.599], [7.911, 0.489, 4.79], [0.084, 4.833, 7.795], [1.475, 4.686, 4.869], [1.75, 5.9, 2.194], [4.575, 7.455, 4.23], [7.254, 7.138, 8.233], [4.838, 8.451, 6.751], [0.381, 1.546, 8.36], [7.706, 3.381, 8.064]], "Zr": [[5.308, 2.499, 9.792], [3.172, 2.484, 4.342], [10.416, 2.011, 2.873], [4.357, 4.226, 1.978], [1.632, 7.68, 5.089], [10.608, 10.322, 0.402], [8.195, 10.546, 8.287], [3.166, 8.34, 1.35], [4.81, 9.423, 9.506], [5.39, 1.242, 6.84], [10.276, 6.925, 0.179]]}}, "structure_relaxed_by_dft": {"cubic_cell_side_angstrom": 10.686, "positions_angstrom": {"O": [[5.183, 3.188, 3.611], [6.146, 4.27, 9.216], [1.007, 5.865, 6.327], [10.565, 3.809, 3.962], [1.573, 1.449, 3.644], [4.128, 2.205, 8.135], [6.608, 5.688, 6.707], [5.363, 7.556, 8.417], [0.73, 6.433, 3.751], [10.569, 8.817, 9.65], [2.733, 4.338, 3.284], [8.384, 8.454, 7.43], [8.737, 3.577, 9.841], [7.128, 0.129, 6.542], [3.458, 6.027, 1.166], [6.697, 0.632, 3.269], [3.447, 7.297, 5.963], [10.402, 6.283, 8.935], [8.945, 9.441, 4.714], [8.745, 2.707, 1.971], [1.926, 10.236, 1.278], [3.916, 3.894, 5.852], [9.131, 8.682, 0.994], [4.299, 0.926, 5.133], [4.585, 10.14, 7.626], [3.634, 2.02, 2.16], [8.936, 5.903, 1.675], [9.583, 1.4, 4.731], [7.077, 7.976, 2.534], [2.897, 7.758, 3.33], [5.159, 8.35, 0.595], [4.122, 9.912, 2.6], [7.867, 6.757, 10.052], [9.956, 0.067, 2.267], [1.643, 2.874, 5.915], [6.25, 4.995, 1.455], [9.263, 3.931, 6.911], [3.029, 8.586, 9.872], [7.529, 4.254, 4.117], [0.668, 2.072, 0.914], [5.854, 8.6, 5.107], [0.97, 3.311, 8.709], [1.144, 7.699, 1.125], [9.212, 0.653, 9.987], [3.189, 5.268, 8.485], [4.33, 0.56, 10.477], [5.357, 5.793, 3.809], [0.779, 5.143, 0.513], [6.555, 2.873, 6.403], [1.221, 9.563, 4.693], [9.987, 0.332, 7.368], [6.788, 1.458, 8.721], [3.58, 3.368, 0.068], [1.464, 0.51, 9.596], [6.96, 9.551, 9.731], [1.279, 8.35, 7.217], [8.491, 6.614, 4.519], [6.253, 2.178, 0.884]], "Sn": [[2.554, 1.401, 0.508], [7.224, 5.992, 2.949], [5.754, 4.355, 5.272], [7.17, 8.22, 0.555]], "Zn": [[2.541, 5.083, 10.286], [5.326, 10.176, 4.124], [7.738, 8.191, 5.495], [5.196, 0.742, 1.819], [10.183, 7.913, 7.874], [10.598, 3.553, 10.465], [8.173, 1.987, 0.267], [9.873, 5.427, 3.28], [5.096, 5.593, 8.244], [8.447, 5.15, 5.741], [7.554, 4.872, 0.001], [7.046, 2.609, 2.918], [10.368, 2.797, 5.768], [2.73, 3.476, 7.501], [2.261, 10.366, 3.277], [8.949, 9.122, 2.886], [1.656, 9.419, 8.791], [10.463, 10.461, 5.526], [2.346, 6.694, 7.589], [7.894, 0.473, 4.778], [0.091, 4.819, 7.79], [1.472, 4.681, 4.862], [1.738, 5.889, 2.195], [4.551, 7.434, 4.214], [7.26, 7.071, 8.201], [4.825, 8.43, 6.734], [0.35, 1.549, 8.38], [7.701, 3.377, 8.046]], "Zr": [[5.301, 2.506, 9.767], [3.172, 2.474, 4.33], [10.396, 2.005, 2.87], [4.349, 4.221, 1.972], [1.621, 7.673, 5.077], [10.598, 10.283, 0.413], [8.176, 10.52, 8.273], [3.16, 8.312, 1.338], [4.805, 9.41, 9.484], [5.371, 1.237, 6.82], [10.245, 6.913, 0.164]]}}, "run_times": ["r²SCAN response to a field in our DFT code, 4 runs (98 to 101 atoms): 26 to 32 s each on one H100."]}